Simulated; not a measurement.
{"formula": "CeNi2As2", "space_group": "P4/nmm", "property": "Bader charges", "method": {"name": "r²SCAN, with Bader's analysis of the density", "program": "our DFT code", "known_error": "In our tests on over 100 crystals, our DFT code's and VASP's mean charges of an element differed by 0.01 e in the median, and by about 0.3 e at most, in perchlorates, where our DFT code's match a calculation with all the electrons."}, "notes": ["Sites are numbered by element in the order of the structure's list, and are given only where an element's atoms differ by 0.05 e or more.", "A Bader charge is not an oxidation state: in a salt it's usually smaller, and in an alloy it also counts how the atoms share the space.", "Our own script averages the atoms' charges, and gives any maximum of the density on a bond between two like atoms of a non-metal or metalloid to those atoms.", "Electrons between the atoms, as in an electride, count as an atom's unless the density has a maximum there.", "The remaining notes are on the crystal's structure and ground state.", "r²SCAN leaves the 4f electron of trivalent Ce at the Fermi level, which can make an insulator a metal. A partly filled 4f shell has several states in r²SCAN, and a calculation can end in one that is up to 0.1 eV per atom above the lowest.", "r²SCAN can give a metal moments that are too large, or that the real one lacks, and can choose the wrong order."], "caution": "The crystal's structure or ground state is in some doubt; see the notes after the results.", "values": {"mean_charges_e": {"Ce": 1.55, "Ni": -0.15, "As": -0.63}, "charges_of_unlike_sites_e": {"As1": -0.48, "As2": -0.78}, "mean_basin_volumes_Å3": {"Ce": 19.4, "Ni": 12.9, "As": 18.7}}, "structure": {"origin_choice": 2, "cell": {"a": 4.221, "c": 9.289}, "sites": [["Ce", "2c", 0.25, 0.25, 0.2459], ["Ni", "2a", 0.75, 0.25, 0], ["Ni", "2c", 0.25, 0.25, 0.6151], ["As", "2b", 0.75, 0.25, 0.5], ["As", "2c", 0.25, 0.25, 0.8709]], "relaxed_in": "r²SCAN", "starting_structure": "a calculated one from the Materials Project"}, "ground_state": {"method": "r²SCAN", "program": "our DFT code", "energy_above_hull_meV_per_atom": 0, "magnetic_order": "antiferromagnetic"}, "notes_on_the_results": {"notes": ["The remaining notes are on the crystal's structure and ground state.", "One compound that might be among its lowest competing phases, Ce₆Ni₂₀As₁₃ (from the Materials Project, space group P-6, with 39 atoms in its primitive cell), went uncalculated, so the energy above the hull may be too low.", "Learned potentials relaxed some other structures of this formula and put them higher, and DFT didn't calculate them, so one may still be lower.", "In its magnetic order, a distortion strains the crystal by up to 0.6% and shifts atoms by up to 0.03 Å, which is averaged out in the structure that is given."]}, "run_times": {"this_property": ["Our DFT code, r²SCAN single point with Bader charges (20 atoms, 300 k-points, spin-polarised): 4.5 min on 16 vCPUs (AMD EPYC)."]}}